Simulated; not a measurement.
{"formula": "Sr4Mg3Zn2", "space_group": "C2/m", "property": "Bader charges", "method": {"name": "r²SCAN, with Bader's analysis of the density", "program": "our DFT code", "known_error": "In our tests on over 100 crystals, our DFT code's and VASP's mean charges of an element differed by 0.01 e in the median, and by about 0.3 e at most, in perchlorates, where our DFT code's match a calculation with all the electrons."}, "notes": ["Sites are numbered by element in the order of the structure's list, and are given only where an element's atoms differ by 0.05 e or more.", "A Bader charge is not an oxidation state: in a salt it's usually smaller, and in an alloy it also counts how the atoms share the space.", "Our own script averages the atoms' charges, and gives any maximum of the density on a bond between two like atoms of a non-metal or metalloid to those atoms.", "Electrons between the atoms, as in an electride, count as an atom's unless the density has a maximum there."], "values": {"mean_charges_e": {"Sr": 1.12, "Mg": 0.02, "Zn": -2.27}, "charges_of_unlike_sites_e": {"Mg1": 0.68, "Mg2": -0.3}, "mean_basin_volumes_Å3": {"Sr": 28.0, "Mg": 31.8, "Zn": 46.6}}, "structure": {"cell": {"a": 17.701, "b": 4.459, "c": 8.001, "beta": 107.97}, "sites": [["Sr", "4i", 0.2338, 0, 0.1961], ["Sr", "4i", 0.4218, 0, 0.6379], ["Mg", "2a", 0, 0, 0], ["Mg", "4i", 0.0921, 0, 0.7277], ["Zn", "4i", 0.3991, 0, 0.0448]], "relaxed_in": "r²SCAN", "starting_structure": "a calculated one from the Alexandria database"}, "ground_state": {"method": "r²SCAN", "program": "our DFT code", "energy_above_hull_meV_per_atom": 50, "magnetic_order": "none"}, "run_times": {"this_property": ["Our DFT code, r²SCAN single point with Bader charges (9 atoms, 360 k-points): 15 s on 16 vCPUs (AMD EPYC)."]}}